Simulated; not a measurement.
{"formula": "RuPd2Pt", "space_group": "P4mm", "property": "optical response and colour of a metal", "method": {"name": "r²SCAN", "program": "dft", "known_error": "In our tests on 21 metals, its reflectance near 633 nm missed the measured one by 4 percentage points in the median, but by 19 to 28 in copper, TiN and AuAl₂, and in an earlier test by 38 in VN."}, "notes": ["The spectrum is that of independent particles, without local fields or spin–orbit coupling. The free electrons' damping isn't calculated, but taken as 0.1 eV. The transitions between bands are smeared by 0.1 eV, and their lifetimes, which would smooth peaks and dips, are left out.", "A reflectance is a flat surface's at normal incidence, and the colour is that of its mirror reflection in daylight. They and ε are means over polarisations. The film is free-standing and has that mean ε, and the sunlight is AM1.5G. The sphere is far smaller than the wavelength, and a value for a range is a mean over photon energy.", "The lowest plasmon is taken as the first energy at which ε₁ rises through zero with an ε₂ under 2, or under 5 if that zero is sharp."], "structure": {"cell": {"a": 2.742, "c": 7.778}, "sites": [["Ru", "1a", 0, 0, 0], ["Pd", "1a", 0, 0, 0.5001], ["Pd", "1b", 0.5, 0.5, 0.76], ["Pt", "1b", 0.5, 0.5, 0.2379]], "relaxed_in": "r²SCAN", "starting_structure": "a calculated one from the Alexandria database"}, "values": {"unscreened_plasma_energy_of_free_electrons_eV": 5.92, "least_unscreened_plasma_energy_over_polarisations_eV": 5.05, "polarisation_of_plasmon_and_onset": "across c", "lowest_plasmon_eV": null, "interband_onset_eV": null, "reflectance_percent": {"450 nm": 74, "550 nm": 76, "633 nm": 78, "650 nm": 78}, "permittivity_at_633_nm": {"ε1": -26, "ε2": 28}, "interband_ε2": {"0.5 eV": 211, "0.75 eV": 128, "1 eV": 89, "1.25 eV": 62, "1.5 eV": 41, "2 eV": 26, "3 eV": 13, "5 eV": 4.6}, "plasmonic_quality_−ε1/ε2_at_633_nm": 0.96, "colour_CIELAB": {"L*": 90, "a*": 1, "b*": 2, "C*": 2}, "sunlight_absorbed_by_an_opaque_piece_percent": 21, "daylight_through_a_10_nm_film_percent": 14, "width_of_hyperbolic_range_eV": 0.0, "absorption_of_a_small_sphere_in_water_um2_per_um3": {"400 to 700 nm": 8.7, "700 to 1350 nm": 1.7}, "mean_interband_ε2_from_800_to_2500_nm": 95}, "ground_state": {"method": "r²SCAN", "program": "dft", "energy_above_hull_meV_per_atom": 62, "magnetic_order": "none"}, "notes_on_the_results": {"notes": ["The free electrons' plasma energy is 5.92 eV (6.3 across c and 5.0 along c). The plasmon is given for light polarised across c, where the crystal conducts best. That polarisation's ε₁ first rises through zero at 8.40 eV, but with an ε₂ of 2.1 that is too damped to count as a plasmon. With such a loss a zero counts only if its width is under a fifth of its energy, and this one's width is 4.48 eV. That polarisation has no plasmon up to 24 eV.", "For light polarised across c, the ε₂ of the transitions between bands is already over 1 at 0.3 eV, the lowest energy that is looked at, so no onset is given.", "The absorption of a small sphere of it in water has no strong, clear peak between 0.5 and 5 eV, but rises to 103 μm² per μm³ by 5 eV. The sphere's plasmon needs ε₁ near −3.5 and a small ε₂."]}, "run_times": {"this_property": ["r²SCAN single point with independent-particle optics (4 atoms, 968 k-points, 484-point k-mesh for the optics, 76 bands, k·p interpolation between the k-points): 62 s on 4 vCPUs (Intel Xeon)."]}}